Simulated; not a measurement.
{"formula": "Ta4MoSe10", "space_group": "R3m", "property": "band gap", "method": {"name": "HSE06, without phonons or spin–orbit coupling", "program": "dft", "known_error": "In our tests HSE06 left no gap in two magnets that are measured to have one of about 1 eV or more."}, "notes": ["The calculation keeps the crystal's symmetry, so it could miss a gap that needs orbitals or charges to order, or atoms to pair.", "Spin–orbit coupling, which is left out, can open a gap in a partly filled 4d or 5d shell.", "An atomic sphere holds only a third to three quarters of a 4d or 5d ion's spin.", "The remaining notes are on the crystal's structure and ground state.", "The magnetic orders were compared without spin–orbit coupling, which is strong on Ta, and can change which is lowest."], "caution": "Some of these results are doubtful; see the notes after them.", "values": {"band_gap_eV": 0.0, "sizes_of_the_largest_moments_within_atomic_spheres_μB": {"Ta": 0.44}}, "structure": {"cell": {"a": 3.427, "c": 97.103}, "sites": [["Ta", "3a", 0, 0, 0], ["Ta", "3a", 0, 0, 0.1993], ["Ta", "3a", 0, 0, 0.4004], ["Ta", "3a", 0, 0, 0.5996], ["Mo", "3a", 0, 0, 0.8], ["Se", "3a", 0, 0, 0.0498], ["Se", "3a", 0, 0, 0.0843], ["Se", "3a", 0, 0, 0.2491], ["Se", "3a", 0, 0, 0.2836], ["Se", "3a", 0, 0, 0.45], ["Se", "3a", 0, 0, 0.4833], ["Se", "3a", 0, 0, 0.6495], ["Se", "3a", 0, 0, 0.6839], ["Se", "3a", 0, 0, 0.8488], ["Se", "3a", 0, 0, 0.8832]], "relaxed_in": "r²SCAN+rVV10", "starting_structure": "a calculated one from the Materials Project"}, "ground_state": {"method": "r²SCAN+rVV10", "program": "dft", "energy_above_hull_meV_per_atom": 11, "band_gap_eV": 0.0, "band_gap_with_spin_orbit_eV": 0.0, "magnetic_order": "ferromagnetic", "kind_of_order_is_decided_in_this_method": false}, "notes_on_the_results": {"notes": ["It isn't counted as a half-metal in HSE06: the minority spin has a gap of 0.10 eV, but the Fermi level lies at or beyond its upper edge.", "HSE06's run for the gap ends with other moments than the ground state's: the net moment per formula unit goes from 2.86 to 3.31 μB.", "The remaining notes are on the crystal's structure and ground state.", "The crystal lies 11 meV per atom above another structure of this formula, one from the Materials Project in space group Cm.", "The magnetic order is undecided, since the lowest states are too close to rank with confidence. DFT often gives a metal weak moments that the real one lacks, so this one's may not be real."]}, "run_times": {"this_property": ["HSE06 single point with band energies (15 atoms, 64 k-points, bands at 4 k-points, spin-polarised): 8.2 min on 16 vCPUs (Intel Xeon).", "HSE06 single point with band energies (15 atoms, 64 k-points, bands at 4 k-points, spin-polarised): 3.1 min on 32 vCPUs (Intel Xeon).", "PBEsol+U single point, 4 runs (15 atoms, 25 k-points, spin-polarised): 8 to 19 s each on 4 vCPUs (AMD EPYC), summing to 52 s.", "PBEsol+U search for the lowest filling of the orbitals (15 atoms, 25 k-points, spin-polarised, light settings): 5.9 min on 4 vCPUs (AMD EPYC).", "Together these used 4.3 vCPU-hours."]}}